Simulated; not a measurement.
{"formula": "BaZnFeF7", "space_group": "P2_1/c", "property": "magnetic ground state among collinear orders", "method": {"name": "r²SCAN+U (U = 2.5 eV on Fe)", "program": "dft", "known_error": "On oxides and halides with a U in our tests, it told rightly whether a magnet has a net moment or is an antiferromagnet in 158 of 184, missed measured ordered moments by 0.3 μB on average, and gave an order to 10 of 11 that really have none. Its competing phases and elements may have used one too. Put on one zero, their energies agreed within 0.13 meV per atom in nine of ten, but about one magnetic run in fifty ended in another state."}, "notes": ["The moments are spins alone, and a site's is that within a sphere whose radius is about 0.4 of its atom's shortest bond.", "A label such as F1 counts that element's sites, in the structure's order.", "In our tests on five chlorides and bromides, the gap in r²SCAN with a U was up to 1.5 eV too narrow. We have tested no fluoride, whose gap may be several eV too narrow."], "caution": "Some of these results are doubtful; see the notes after them.", "structure": {"cell": {"a": 5.573, "b": 9.926, "c": 9.554, "beta": 92.85}, "sites": [["Ba", "4e", 0.2394, 0.1813, 0.0015], ["Zn", "4e", 0.2006, 0.6027, 0.8102], ["Fe", "4e", 0.3028, 0.609, 0.1877], ["F", "4e", 0.0239, 0.7095, 0.247], ["F", "4e", 0.1104, 0.5412, 0.6255], ["F", "4e", 0.1338, 0.0509, 0.6278], ["F", "4e", 0.2433, 0.6917, 0.001], ["F", "4e", 0.3864, 0.0572, 0.3783], ["F", "4e", 0.3904, 0.5404, 0.367], ["F", "4e", 0.4779, 0.7222, 0.7474]], "relaxed_in": "r²SCAN+U (U = 2.5 eV on Fe)", "starting_structure": "a measured one from the Crystallography Open Database"}, "values": {"magnetic_order": "antiferromagnetic", "kind_of_order_is_decided_in_this_method": false, "net_moment_μB_per_formula_unit": 0.0, "site_moments_μB": {"Fe": [4.04, -4.04], "F1": [0.09, -0.09], "F3": [0.09, -0.09], "F4": [0.07, -0.07], "F5": [0.09, -0.09], "F6": [0.12, -0.12], "F7": [0.07, -0.07]}, "list_of_orders": [{"order": "spins opposed in none of the Fe–Fe pairs at 4.81 Å, all at 5.26 Å and half at 6.15 Å", "energy_meV_per_magnetic_atom": -0.8}, {"order": "spins opposed in none of the Fe–Fe pairs at 4.81 Å, all at 5.26 Å and all at 6.15 Å", "energy_meV_per_magnetic_atom": -0.8}, {"order": "the ground state's order (spins opposed in all of the Fe–Fe pairs at 4.81 Å, all at 5.26 Å and all at 6.15 Å)", "energy_meV_per_magnetic_atom": -0.8}, {"order": "spins opposed in all of the Fe–Fe pairs at 4.81 Å, none at 5.26 Å and all at 6.15 Å", "energy_meV_per_magnetic_atom": -0.8}, {"order": "parallel spins", "energy_meV_per_magnetic_atom": 0}]}, "ground_state": {"method": "r²SCAN+U", "program": "dft", "energy_above_hull_meV_per_atom": 0}, "notes_on_the_results": {"notes": ["By their coarse meshes of k-points, the list's energies can be several meV off.", "The lowest orders that were compared lie within 1 meV per magnetic atom of each other, so in this method the crystal would order only below about 10 K, if at all, unless other pairs of spins couple more strongly.", "The magnetic order is undecided, since the lowest states are too close to rank with confidence. One of them has a net moment of 2.5 μB per formula unit, and the values are for another. Spins are opposed in all of the Fe–Fe pairs at 4.81 Å and in all at 5.26 Å. The spins form alternating (100) layers, 2.2 to 3.4 Å apart.", "This is the lowest state found from 14 collinear starts. The list's distances and energies, per Fe, are from rougher runs with fewer k-points, on the structure relaxed from parallel spins. With the full k-points, and relaxed only where that promised a gain, this state lies 0.8 meV per Fe below parallel spins. Relaxing this order promised next to no gain, so its structure is the one to which the parallel start relaxed. In the rougher runs, an opposed order at −0.7 meV per Fe has a gap in r²SCAN+U that is 0.07 eV wider than parallel spins'. The list leaves out further states, from −0.7 up."]}}